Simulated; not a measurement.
{"material": "amorphous Zr₀.₆Hf₀.₄O₂ on GaP", "family": "amorphous insulators on silicon, germanium and other cubic channels", "design": {"channel": "GaP", "host": "Zr", "guest": "Hf", "share": 0.4, "nitrogen": 0}, "what": "one cell of amorphous Zr₀.₆Hf₀.₄O₂", "formula": "Hf13Zr20O66", "method": "Quenched from the melt with the learned potential PET-MAD, which also gave the vibrations, and relaxed with its cell in r²SCAN (our DFT code). The gap with vibrations is from one snapshot, so its difference from the gap at rest is noisy. A gap is at Γ. It passes over one filled level for every 20 anions, and up to as many empty ones that are spread over fewer than ten atoms. The optical permittivity is from r²SCAN in VASP.", "check_against_measurements": {"summary": "This method failed its check, against internal photoemission from one group on 12 channels and photoemission from seven groups on silicon. Between channels, a change in the insulator's conduction edge over the channel's valence edge was 0.68 eV off (root mean square), where 0.5 was allowed and predicting no change gives 0.70. A change of insulator was 0.69 eV off for electrons, against 0.64, and 0.87 for holes, against 0.92. Without silica, both were about twice as far off as predicting no change. Against internal photoemission, the conduction edges of insulators other than silica lay 0.5 eV too low on silicon, on average, and 0.5 eV too high on germanium. Barriers for holes were 0.7 eV too high on average, and Al₂O₃'s and HfO₂'s on silicon 0.9 to 2.3 eV too high. Nine of the alloy channels weren't compared, SiGe among them. The channel's gap, which the barrier for electrons subtracts, is unchecked, as are the density, the permittivity and the bonds.", "properties": {}}, "caveats": ["By our own rule, a cell is partly crystallised if its cations' strongest Bragg peak is over half a perfect crystal's. Glassy ones have 0.15 to 0.4 of it, and some lie between.", "The hybrid's gaps of these glasses can miss those of real films by about 2 eV either way. Silica's is 9.9 eV against a measured 8.9 (Afanas'ev and Stesmans, 2000)."], "quench_ps": 13.8, "partly_crystallised": false, "density_g_cm3": 6.36, "optical_permittivity_zz": 4.18, "gap_ev": {"r2scan": 4.328, "hse06": 5.402, "dielectric_dependent_pbe0": 6.066, "dielectric_dependent_pbe0_with_vibrations": 5.687}, "cations": {"Hf": {"anions_around": 6.231, "median_bond_angstrom": 2.1}, "Zr": {"anions_around": 6.55, "median_bond_angstrom": 2.137}}, "largest_force_left_ev_angstrom": 0.054, "structure_from_learned_potential": {"lattice_angstrom": [[11.103, 0.0, 0.0], [0.0, 11.103, 0.0], [0.0, 0.0, 11.103]], "sites_fractional": [["Hf", 0.962, 0.095, 0.7679], ["O", 0.0184, 0.4545, 0.2551], ["O", 0.5434, 0.3906, 0.1133], ["O", 0.5599, 0.5098, 0.8925], ["Hf", 0.9604, 0.8514, 0.3235], ["Zr", 0.8246, 0.3556, 0.96], ["Zr", 0.5362, 0.7455, 0.356], ["Zr", 0.1437, 0.2624, 0.5501], ["O", 0.5536, 0.1276, 0.2244], ["O", 0.5288, 0.3997, 0.3467], ["O", 0.4973, 0.7763, 0.8788], ["Zr", 0.0425, 0.7418, 0.6552], ["O", 0.5793, 0.9018, 0.2766], ["O", 0.7875, 0.4411, 0.7928], ["O", 0.9125, 0.7209, 0.2156], ["Zr", 0.9087, 0.4128, 0.6534], ["Zr", 0.2494, 0.8029, 0.4387], ["O", 0.0033, 0.4048, 0.4843], ["Hf", 0.4233, 0.9994, 0.2861], ["O", 0.3772, 0.6043, 0.0151], ["O", 0.2695, 0.8855, 0.8259], ["O", 0.7715, 0.4158, 0.3281], ["O", 0.681, 0.8835, 0.7445], ["O", 0.2963, 0.1753, 0.6135], ["O", 0.0856, 0.3516, 0.7103], ["Hf", 0.1323, 0.5208, 0.3929], ["O", 0.831, 0.2605, 0.1361], ["O", 0.0581, 0.2399, 0.1539], ["Zr", 0.7755, 0.8581, 0.5638], ["Hf", 0.6322, 0.4622, 0.4733], ["Hf", 0.5139, 0.8434, 0.6997], ["O", 0.8008, 0.1826, 0.3895], ["O", 0.1466, 0.6958, 0.3174], ["O", 0.2374, 0.7918, 0.0277], ["Hf", 0.9327, 0.6305, 0.0655], ["Hf", 0.6589, 0.4928, 0.2099], ["O", 0.9342, 0.2161, 0.9163], ["Zr", 0.6065, 0.3618, 0.772], ["O", 0.1741, 0.6442, 0.5383], ["O", 0.5809, 0.2269, 0.6315], ["Hf", 0.1179, 0.4947, 0.8241], ["O", 0.1308, 0.0672, 0.8445], ["O", 0.3977, 0.1722, 0.3857], ["O", 0.623, 0.0509, 0.4821], ["O", 0.7468, 0.7141, 0.96], ["Zr", 0.9202, 0.3034, 0.2975], ["Zr", 0.901, 0.0955, 0.0634], ["O", 0.3941, 0.6658, 0.4454], ["O", 0.3626, 0.808, 0.2638], ["O", 0.4447, 0.3122, 0.8367], ["O", 0.6581, 0.6112, 0.3804], ["O", 0.089, 0.2102, 0.3807], ["Zr", 0.1488, 0.4001, 0.1221], ["O", 0.1819, 0.8721, 0.5947], ["O", 0.2162, 0.4094, 0.9528], ["Zr", 0.7473, 0.169, 0.5598], ["Hf", 0.5799, 0.6588, 0.9859], ["O", 0.8793, 0.2314, 0.6788], ["O", 0.7507, 0.0146, 0.1131], ["O", 0.8357, 0.0176, 0.6267], ["O", 0.9558, 0.7915, 0.4946], ["O", 0.2516, 0.4949, 0.2511], ["O", 0.9822, 0.4718, 0.9532], ["O", 0.2996, 0.5286, 0.7741], ["O", 0.2503, 0.4219, 0.5011], ["O", 0.1388, 0.6848, 0.8208], ["Zr", 0.8291, 0.8318, 0.849], ["O", 0.2937, 0.0663, 0.188], ["Hf", 0.4599, 0.1151, 0.5476], ["Hf", 0.2295, 0.0156, 0.6977], ["O", 0.0805, 0.1048, 0.6223], ["Zr", 0.7192, 0.0371, 0.2834], ["O", 0.0093, 0.8889, 0.7668], ["Zr", 0.3489, 0.5545, 0.5975], ["O", 0.68, 0.2684, 0.9007], ["O", 0.4267, 0.9971, 0.6858], ["O", 0.3835, 0.7187, 0.6825], ["Zr", 0.1249, 0.0826, 0.2425], ["O", 0.5969, 0.7966, 0.5371], ["O", 0.7812, 0.5092, 0.0805], ["Zr", 0.1137, 0.8954, 0.9342], ["O", 0.0662, 0.0008, 0.0764], ["O", 0.7505, 0.3708, 0.565], ["O", 0.9694, 0.7759, 0.9688], ["O", 0.9969, 0.5645, 0.6953], ["O", 0.8515, 0.7441, 0.6878], ["O", 0.8684, 0.0013, 0.9017], ["O", 0.5208, 0.4863, 0.6124], ["Hf", 0.3155, 0.7088, 0.8621], ["O", 0.1131, 0.5952, 0.0889], ["O", 0.7895, 0.8931, 0.3805], ["Zr", 0.4516, 0.2751, 0.2379], ["O", 0.3221, 0.3122, 0.1197], ["O", 0.9319, 0.0325, 0.2561], ["Zr", 0.4047, 0.4111, 0.9713], ["O", 0.57, 0.6526, 0.1718], ["O", 0.1325, 0.9272, 0.3451], ["Zr", 0.2614, 0.6753, 0.1628], ["O", 0.3823, 0.9452, 0.4546]]}, "structure_after_r2scan": {"lattice_angstrom": [[11.121, -0.081, -0.09], [-0.081, 11.034, -0.135], [-0.09, -0.135, 11.069]], "sites_fractional": [["Hf", 0.9695, 0.1017, 0.7686], ["O", 0.0145, 0.4541, 0.2547], ["O", 0.5317, 0.3742, 0.104], ["O", 0.552, 0.507, 0.8952], ["Hf", 0.9664, 0.852, 0.3238], ["Zr", 0.8168, 0.3542, 0.955], ["Zr", 0.5332, 0.7336, 0.365], ["Zr", 0.1488, 0.2687, 0.5551], ["O", 0.5544, 0.106, 0.2079], ["O", 0.5278, 0.3715, 0.3347], ["O", 0.5066, 0.773, 0.8824], ["Zr", 0.0418, 0.7486, 0.6545], ["O", 0.5816, 0.8922, 0.2868], ["O", 0.774, 0.4402, 0.7844], ["O", 0.9089, 0.7232, 0.2121], ["Zr", 0.9057, 0.4192, 0.6524], ["Zr", 0.2494, 0.8046, 0.4446], ["O", 0.0046, 0.4067, 0.4833], ["Hf", 0.4244, 0.9853, 0.2849], ["O", 0.3743, 0.6062, 0.0204], ["O", 0.2782, 0.8956, 0.8349], ["O", 0.7707, 0.4114, 0.316], ["O", 0.6851, 0.8933, 0.7488], ["O", 0.305, 0.1779, 0.6091], ["O", 0.0876, 0.366, 0.71], ["Hf", 0.1295, 0.5223, 0.3943], ["O", 0.8264, 0.2574, 0.1309], ["O", 0.0513, 0.2372, 0.1577], ["Zr", 0.7735, 0.8685, 0.5617], ["Hf", 0.6167, 0.434, 0.4769], ["Hf", 0.5195, 0.8474, 0.7033], ["O", 0.7945, 0.1731, 0.3846], ["O", 0.1399, 0.6985, 0.3198], ["O", 0.2389, 0.7954, 0.0314], ["Hf", 0.9187, 0.6355, 0.0577], ["Hf", 0.6452, 0.4794, 0.2105], ["O", 0.937, 0.2228, 0.9183], ["Zr", 0.593, 0.363, 0.7737], ["O", 0.1717, 0.647, 0.5427], ["O", 0.5833, 0.2495, 0.6057], ["Hf", 0.1124, 0.5091, 0.829], ["O", 0.1374, 0.0745, 0.8492], ["O", 0.421, 0.157, 0.3841], ["O", 0.6343, 0.0323, 0.5209], ["O", 0.7528, 0.7135, 0.9592], ["Zr", 0.9137, 0.3054, 0.2978], ["Zr", 0.9105, 0.0989, 0.0635], ["O", 0.3867, 0.664, 0.4492], ["O", 0.3611, 0.802, 0.2657], ["O", 0.4335, 0.3072, 0.8353], ["O", 0.6362, 0.5861, 0.388], ["O", 0.0994, 0.2129, 0.3847], ["Zr", 0.1405, 0.3987, 0.121], ["O", 0.1876, 0.8796, 0.5994], ["O", 0.2022, 0.4097, 0.9508], ["Zr", 0.7554, 0.1704, 0.559], ["Hf", 0.5875, 0.6549, 0.9913], ["O", 0.8855, 0.2382, 0.6795], ["O", 0.7638, 0.9988, 0.1068], ["O", 0.8492, 0.0227, 0.6286], ["O", 0.9614, 0.7977, 0.4941], ["O", 0.2443, 0.4985, 0.2501], ["O", 0.9658, 0.4793, 0.9432], ["O", 0.2998, 0.5342, 0.7839], ["O", 0.2517, 0.4264, 0.5009], ["O", 0.1441, 0.6971, 0.8198], ["Zr", 0.8319, 0.837, 0.8485], ["O", 0.3046, 0.0834, 0.1937], ["Hf", 0.466, 0.1109, 0.5496], ["Hf", 0.2385, 0.0239, 0.705], ["O", 0.0892, 0.1118, 0.6277], ["Zr", 0.7199, 0.0262, 0.2705], ["O", 0.0135, 0.8956, 0.7681], ["Zr", 0.3466, 0.5585, 0.6052], ["O", 0.6762, 0.2605, 0.8879], ["O", 0.4327, 0.0013, 0.6933], ["O", 0.3832, 0.7253, 0.6864], ["Zr", 0.1302, 0.0867, 0.2474], ["O", 0.5988, 0.7876, 0.5418], ["O", 0.7618, 0.5082, 0.0738], ["Zr", 0.1193, 0.9001, 0.9338], ["O", 0.0758, 0.0065, 0.0771], ["O", 0.765, 0.3711, 0.5435], ["O", 0.9721, 0.7789, 0.9669], ["O", 0.9907, 0.5746, 0.699], ["O", 0.8503, 0.7533, 0.6841], ["O", 0.877, 0.0074, 0.9009], ["O", 0.5149, 0.4856, 0.6153], ["Hf", 0.322, 0.7176, 0.8693], ["O", 0.1033, 0.5952, 0.0833], ["O", 0.7944, 0.8931, 0.378], ["Zr", 0.4436, 0.2495, 0.219], ["O", 0.3086, 0.3139, 0.1151], ["O", 0.9416, 0.0311, 0.2572], ["Zr", 0.3903, 0.4124, 0.9685], ["O", 0.5714, 0.6466, 0.1755], ["O", 0.1428, 0.9308, 0.3444], ["Zr", 0.2524, 0.6742, 0.1622], ["O", 0.3919, 0.9378, 0.4585]]}, "run_times": ["r²SCAN and HSE06 on the channel's crystal in our DFT code (8 atoms): 15 s on 16 vCPUs (AMD EPYC).", "melt, quench and vibrations of the glass with PET-MAD, 6 runs (99 atoms): 1,718 to 1,877 s each on 4 vCPUs (AMD EPYC).", "r²SCAN relaxation of the glass in our DFT code, 6 runs (99 atoms): 141 to 843 s each on 16 vCPUs (AMD EPYC, Intel Xeon).", "levels of the glass in our DFT code, once with HSE06 and twice with dielectric-dependent PBE0, 6 runs (99 atoms): 269 to 452 s each on 16 vCPUs (AMD EPYC).", "melt and quench of the insulator on the channel with PET-MAD, 10 runs (220 atoms): 642 to 1,605 s each on 16 vCPUs (AMD EPYC, Intel Xeon).", "r²SCAN relaxation of the stack in our DFT code, 10 runs (220 atoms): 181 to 743 s each on 16 vCPUs (AMD EPYC, Intel Xeon)."]}